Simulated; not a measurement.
{"material": "amorphous SiO₂/largely crystalline HfO₂ with an oxide layer of 75% Sr and 25% Zr", "family": "dipole layers between amorphous silica and largely crystalline hafnia", "design": {"dopant": "Sr", "codopant": "Zr", "share": 25}, "added_cations_1e14_per_cm2": {"Sr": 5.44, "Zr": 1.81}, "method": "Learned potentials made this structure. NEP89 quenched the two films, and PET-MAD relaxed them, and then, with every mass set to 25 u, melted the middle of the stack at 5000 K, held it at 3200 K for 4.5 ps, cooled it to 1400 K in 9 ps and then to 100 K, and relaxed it. r²SCAN at 500 eV (PAW, Γ point, dipole correction) then relaxed it for up to 12 steps, towards 0.12 eV/Å. Atoms tagged 0 stayed where the potentials put them, and those tagged 2 moved as one body. The undoped stacks' and crystalline oxides' values were calculated beforehand in the DFT code, with the same PAW files. A threshold shift is the vacuum step of a blank, which is the same stack with a layer of HfO₂, less this stack's.", "check_against_measurements": "This method missed its check: for six elements, differences between mean shifts were 0.32 V off, where 0.25 was allowed and predicting no change gives 0.44. That supports a large change's direction, and not its size. The other quantities are unchecked. Measured with Sr alone, in other stacks: the most negative of five caps of unknown dose (Kirsch et al., Applied Physics Letters, 2008), whose shifts were 0.25 to 0.6 V in size (Sivasubramani et al., VLSI Symposium 2007). No measured shift was compared for Zr.", "limits": "There is no silicon channel, gate metal or fixed charge, and the layer was put at the interface by hand. The potentials have no explicit long-range electrostatics. PET-MAD's energies favour large dipoles more than r²SCAN's do, so it probably exaggerates differences between layers. The slab's free faces can set its gap. The melt's height is fixed by an assumed volume for each oxide, which the added thickness mostly repeats.", "note": "This is one small glass. Its step scatters from glass to glass by 0.6 to 1.2 V, depending on the layer, so only the mean of many is a prediction. A state's shares are as the DFT code divides it among the atoms, and another division would give other shares.", "zero_of_the_shifts": "The blank only adds HfO₂ to HfO₂, which should shift nothing, yet its vacuum step lies 0.26 ± 0.05 V from that of the stack with no layer, for an unknown cause. So the zero of these shifts is unsure by about that much, and those from the blank were mostly more negative than the measured ones.", "threshold_shift_of_all_cells_V": {"mean": -1.057, "standard_error": 0.075, "cells": 128, "mean_from_the_stack_with_no_layer": -0.793}, "r2SCAN": {"vacuum_step_hafnia_less_silica_eV": -0.495, "slab_gap_eV": 3.948, "highest_filled_state_shares": {"O": 0.95, "Si": 0.0, "Hf": 0.05, "Sr": 0.0, "Zr": 0.0}, "lowest_empty_state_shares": {"O": 0.29, "Si": 0.01, "Hf": 0.08, "Sr": 0.01, "Zr": 0.62}, "threshold_shift_V": -1.15, "largest_force_left_eV_per_angstrom": 0.086, "dopants": {"Sr": {"effective_coordination_number": 5.42, "oxygen_bond_angstrom": 2.551, "share_of_its_oxygens_on_Si": 0.64, "share_of_its_oxygens_on_Hf": 0.54}, "Zr": {"effective_coordination_number": 5.51, "oxygen_bond_angstrom": 2.123, "share_of_its_oxygens_on_Si": 0.5, "share_of_its_oxygens_on_Hf": 0.67}}, "Si_O_Si_bridges": 39, "oxygens_on_one_Si": 18, "O_O_bonds": 0}, "structure_from_the_learned_potentials": {"cell_angstrom": [10.5, 10.5, 29.0], "elements": "O Si Si O O Si Si O O Si O O Si O O O O O Si O O O O O O O O O Si O O Si O O O Si Si O O O Si O O O Si O O Si O O Si Si Si O Si O O O O Si O O Si Si Si O Si Si O O O O O O Hf O Hf Hf O O O O Hf Hf O Hf O O O O O O Hf Hf O O Hf Hf O O Hf O O Hf Hf O O O O Hf Hf O O Hf O O Hf O O O O O Hf O O Hf O Hf O Hf O O O O Hf O O O Hf O O O O Hf Sr O Zr O Sr Sr Sr O O Zr O O Sr Sr O O O O", "tags": "011101000001011010001111010101010000000011110111101000111001010111011001112211222121221112221211221122122221111211211122121212111222221211221121111111111111111111", "positions_angstrom": [[0.079, 10.281, 7.589], [5.094, 8.44, 14.157], [6.736, 6.684, 12.103], [0.697, 3.441, 9.723], [1.404, 2.57, 7.385], [6.942, 3.088, 9.035], [5.028, 10.358, 6.953], [2.867, 2.865, 5.275], [10.083, 4.404, 7.609], [9.795, 4.608, 5.997], [2.537, 8.238, 8.357], [8.497, 3.199, 9.401], [1.362, 2.436, 5.764], [5.772, 9.757, 14.78], [4.196, 0.242, 10.804], [9.0, 10.304, 5.43], [7.63, 7.523, 10.994], [5.268, 10.115, 8.532], [1.043, 3.939, 8.185], [8.203, 4.44, 5.646], [8.642, 9.225, 9.221], [5.317, 6.258, 11.372], [9.591, 3.073, 11.757], [0.78, 9.086, 10.019], [4.459, 1.349, 6.65], [7.775, 0.098, 16.449], [0.972, 0.906, 5.373], [6.715, 10.0, 10.817], [0.024, 10.211, 5.952], [1.037, 8.251, 12.615], [4.045, 9.175, 6.42], [1.993, 2.037, 15.102], [6.815, 3.069, 7.429], [0.403, 8.743, 5.43], [2.076, 5.134, 7.79], [9.358, 0.05, 8.641], [3.682, 5.298, 8.012], [0.218, 3.483, 5.237], [10.279, 6.094, 5.547], [7.656, 1.917, 5.31], [5.009, 4.79, 10.653], [2.846, 3.34, 15.554], [7.6, 5.449, 12.538], [10.353, 5.107, 13.929], [0.621, 7.326, 6.17], [3.858, 5.337, 9.611], [4.587, 3.646, 11.652], [5.554, 0.332, 9.986], [2.779, 1.074, 14.066], [2.228, 7.192, 5.96], [6.765, 0.446, 15.174], [4.264, 2.882, 6.121], [7.805, 0.562, 6.175], [8.265, 0.832, 7.72], [9.762, 2.649, 10.252], [6.19, 1.809, 9.703], [6.265, 4.41, 9.687], [6.435, 10.212, 6.171], [4.238, 3.925, 7.378], [0.382, 9.365, 11.602], [4.31, 6.599, 7.258], [1.248, 6.604, 10.14], [3.308, 7.849, 6.969], [10.197, 3.783, 14.744], [1.093, 7.753, 9.069], [9.867, 1.06, 9.819], [7.058, 3.302, 5.858], [8.029, 9.068, 10.721], [1.204, 0.144, 12.155], [5.545, 3.432, 5.242], [0.199, 7.421, 7.755], [4.775, 7.413, 15.39], [10.177, 7.277, 20.096], [1.812, 6.676, 16.167], [4.212, 3.752, 22.237], [0.33, 3.754, 23.712], [5.268, 8.848, 19.461], [3.291, 7.764, 16.933], [5.627, 5.506, 21.755], [3.098, 5.501, 21.949], [2.772, 0.25, 23.76], [1.538, 1.23, 16.429], [6.876, 2.001, 23.338], [0.533, 5.435, 19.695], [8.349, 5.502, 21.95], [6.876, 9.0, 23.338], [4.106, 1.83, 17.843], [2.397, 5.9, 18.957], [6.229, 7.741, 13.229], [8.021, 7.25, 23.762], [5.581, 3.754, 23.71], [5.625, 2.004, 21.752], [1.756, 4.866, 17.06], [1.627, 8.999, 23.339], [7.888, 6.237, 16.422], [9.69, 3.812, 20.054], [1.626, 5.5, 23.34], [4.213, 7.252, 22.239], [7.022, 1.664, 18.901], [5.989, 4.348, 17.814], [1.626, 2.001, 23.338], [0.331, 0.254, 23.711], [1.576, 0.536, 19.268], [9.464, 3.751, 22.238], [9.463, 7.253, 22.238], [0.33, 7.256, 23.714], [0.376, 2.005, 21.754], [9.61, 1.665, 17.745], [9.597, 0.258, 20.091], [1.903, 9.673, 13.973], [4.369, 5.49, 19.111], [3.099, 9.0, 21.95], [1.407, 3.556, 18.75], [6.032, 5.995, 16.366], [8.022, 0.25, 23.76], [0.264, 3.88, 16.243], [8.258, 0.074, 18.491], [10.427, 5.74, 17.88], [2.771, 7.248, 23.762], [3.098, 2.003, 21.949], [7.133, 9.116, 19.154], [8.348, 9.002, 21.95], [2.784, 0.178, 17.688], [2.772, 3.75, 23.763], [0.07, 9.961, 14.862], [9.462, 0.252, 22.237], [4.476, 0.192, 20.093], [5.242, 1.962, 19.566], [4.435, 9.492, 17.739], [4.212, 0.252, 22.237], [5.58, 0.256, 23.71], [0.378, 5.506, 21.755], [8.349, 2.002, 21.948], [5.58, 7.255, 23.713], [0.441, 9.084, 19.521], [0.377, 9.005, 21.754], [9.776, 9.25, 17.941], [5.736, 4.486, 15.077], [6.877, 5.5, 23.339], [5.627, 9.004, 21.755], [2.67, 9.363, 15.881], [4.383, 3.723, 20.088], [8.022, 3.75, 23.762], [0.258, 2.079, 19.428], [10.01, 5.605, 11.696], [4.345, 7.218, 20.206], [4.81, 3.25, 16.341], [3.817, 5.091, 17.091], [9.934, 7.47, 16.186], [2.78, 1.959, 11.659], [8.539, 4.066, 17.66], [7.962, 0.775, 14.133], [5.176, 7.075, 17.961], [9.547, 1.006, 15.533], [8.775, 3.042, 15.058], [3.725, 8.744, 13.348], [3.411, 8.087, 10.998], [7.097, 3.201, 13.249], [0.587, 2.396, 14.289], [9.254, 9.409, 11.733], [2.067, 8.69, 18.382], [5.872, 1.766, 15.443]]}, "structure_after_r2SCAN": {"cell_angstrom": [10.5, 10.5, 29.0], "elements": "O Si Si O O Si Si O O Si O O Si O O O O O Si O O O O O O O O O Si O O Si O O O Si Si O O O Si O O O Si O O Si O O Si Si Si O Si O O O O Si O O Si Si Si O Si Si O O O O O O Hf O Hf Hf O O O O Hf Hf O Hf O O O O O O Hf Hf O O Hf Hf O O Hf O O Hf Hf O O O O Hf Hf O O Hf O O Hf O O O O O Hf O O Hf O Hf O Hf O O O O Hf O O O Hf O O O O Hf Sr O Zr O Sr Sr Sr O O Zr O O Sr Sr O O O O", "tags": "011101000001011010001111010101010000000011110111101000111001010111011001112211222121221112221211221122122221111211211122121212111222221211221121111111111111111111", "positions_angstrom": [[0.079, 10.281, 7.589], [5.324, 8.541, 14.084], [6.829, 6.706, 12.026], [0.698, 3.439, 9.72], [1.404, 2.57, 7.385], [6.962, 3.094, 9.032], [5.028, 10.358, 6.953], [2.867, 2.865, 5.275], [10.083, 4.404, 7.609], [9.795, 4.608, 5.997], [2.537, 8.238, 8.357], [8.518, 3.202, 9.397], [1.362, 2.436, 5.764], [6.063, 9.848, 14.664], [4.275, 0.234, 10.828], [9.0, 10.304, 5.43], [7.756, 7.522, 10.937], [5.268, 10.115, 8.532], [1.043, 3.939, 8.185], [8.203, 4.44, 5.646], [8.709, 9.202, 9.209], [5.397, 6.331, 11.296], [9.583, 3.041, 11.755], [0.843, 9.122, 10.014], [4.459, 1.349, 6.65], [8.028, 0.221, 16.396], [0.972, 0.906, 5.373], [6.814, 10.011, 10.786], [0.024, 10.211, 5.952], [1.267, 8.388, 12.59], [4.045, 9.175, 6.42], [2.284, 2.177, 15.003], [6.815, 3.069, 7.429], [0.403, 8.743, 5.43], [2.076, 5.134, 7.79], [9.358, 0.05, 8.641], [3.682, 5.298, 8.012], [0.218, 3.483, 5.237], [10.279, 6.094, 5.547], [7.656, 1.917, 5.31], [5.069, 4.843, 10.631], [3.15, 3.466, 15.458], [7.659, 5.439, 12.425], [10.564, 5.167, 13.693], [0.621, 7.326, 6.17], [3.876, 5.339, 9.607], [4.67, 3.719, 11.654], [5.612, 0.32, 9.983], [3.034, 1.188, 13.958], [2.228, 7.192, 5.96], [7.034, 0.538, 15.109], [4.264, 2.882, 6.121], [7.805, 0.562, 6.175], [8.265, 0.832, 7.72], [9.771, 2.631, 10.253], [6.216, 1.813, 9.696], [6.296, 4.438, 9.64], [6.435, 10.212, 6.171], [4.238, 3.925, 7.378], [0.502, 9.456, 11.6], [4.31, 6.599, 7.258], [1.242, 6.618, 10.123], [3.308, 7.849, 6.969], [10.466, 3.895, 14.589], [1.098, 7.78, 9.069], [9.865, 1.052, 9.817], [7.058, 3.302, 5.858], [8.133, 9.076, 10.724], [1.291, 0.272, 12.098], [5.545, 3.432, 5.242], [0.199, 7.421, 7.755], [5.035, 7.534, 15.33], [10.484, 7.412, 20.0], [2.106, 6.8, 16.09], [4.539, 3.884, 22.146], [0.657, 3.887, 23.621], [5.574, 8.979, 19.374], [3.571, 7.882, 16.883], [5.954, 5.639, 21.664], [3.425, 5.634, 21.858], [3.099, 0.383, 23.669], [1.843, 1.372, 16.33], [7.203, 2.134, 23.247], [0.824, 5.575, 19.594], [8.676, 5.635, 21.859], [7.204, 9.133, 23.247], [4.421, 1.948, 17.757], [2.696, 6.021, 18.866], [6.425, 7.793, 13.153], [8.348, 7.383, 23.671], [5.908, 3.887, 23.619], [5.952, 2.137, 21.661], [2.064, 4.98, 16.966], [1.954, 9.132, 23.248], [8.188, 6.353, 16.268], [10.007, 3.936, 19.96], [1.954, 5.633, 23.249], [4.54, 7.385, 22.148], [7.339, 1.808, 18.831], [6.317, 4.479, 17.689], [1.953, 2.134, 23.247], [0.658, 0.387, 23.62], [1.876, 0.675, 19.172], [9.791, 3.884, 22.147], [9.79, 7.386, 22.147], [0.657, 7.389, 23.623], [0.703, 2.138, 21.663], [9.913, 1.785, 17.627], [9.897, 0.402, 19.998], [2.15, 9.806, 13.929], [4.672, 5.628, 19.045], [3.426, 9.133, 21.859], [1.697, 3.666, 18.619], [6.332, 6.122, 16.278], [8.349, 0.383, 23.67], [0.555, 4.101, 16.064], [8.547, 0.205, 18.42], [10.717, 5.862, 17.789], [3.098, 7.381, 23.671], [3.425, 2.136, 21.858], [7.435, 9.242, 19.058], [8.675, 9.135, 21.859], [3.088, 0.312, 17.601], [3.1, 3.884, 23.672], [0.336, 10.071, 14.833], [9.789, 0.385, 22.146], [4.79, 0.322, 19.997], [5.558, 2.089, 19.491], [4.718, 9.607, 17.654], [4.539, 0.385, 22.146], [5.907, 0.389, 23.62], [0.705, 5.639, 21.664], [8.676, 2.136, 21.857], [5.907, 7.388, 23.622], [0.739, 9.229, 19.434], [0.704, 9.138, 21.663], [10.075, 9.393, 17.859], [6.013, 4.604, 14.996], [7.204, 5.633, 23.248], [5.954, 9.138, 21.664], [2.941, 9.488, 15.811], [4.708, 3.854, 19.995], [8.35, 3.883, 23.671], [0.558, 2.211, 19.343], [9.979, 5.58, 11.516], [4.641, 7.358, 20.113], [5.112, 3.379, 16.275], [4.123, 5.201, 17.027], [10.226, 7.616, 16.106], [2.896, 2.04, 11.59], [8.86, 4.176, 17.494], [8.242, 0.855, 14.078], [5.488, 7.192, 17.88], [9.814, 1.128, 15.476], [9.071, 3.133, 14.987], [3.95, 8.846, 13.292], [3.434, 8.097, 11.015], [7.313, 3.221, 13.236], [0.886, 2.526, 14.173], [9.364, 9.416, 11.734], [2.357, 8.824, 18.309], [6.142, 1.866, 15.346]]}, "run_times": ["melt and quench of 2 cells with the learned potential PET-MAD, 64 runs (162 atoms): 3,407 to 6,170 s each on 4 vCPUs (AMD EPYC).", "r²SCAN relaxation, 128 runs (162 atoms): 111 to 1,262 s each on 16 vCPUs (AMD EPYC, Intel Xeon).", "HSE06 single point, 4 runs (162 atoms): 439 to 702 s each on 16 vCPUs (AMD EPYC)."]}